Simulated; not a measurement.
{"formula": "Np3P4", "space_group": "I-43d", "property": "Bader charges", "method": {"name": "r²SCAN, with Bader's analysis of the density", "program": "our DFT code", "known_error": "In our tests on over 100 crystals, our DFT code's and VASP's mean charges of an element differed by 0.01 e in the median, and by about 0.3 e at most, in perchlorates, where our DFT code's match a calculation with all the electrons."}, "notes": ["A Bader charge is not an oxidation state: in a salt it's usually smaller, and in an alloy it also counts how the atoms share the space.", "Our own script averages the atoms' charges, and gives any maximum of the density on a bond between two like atoms of a non-metal or metalloid to those atoms.", "The values leave out spin–orbit coupling.", "The remaining notes are on the crystal's structure and ground state.", "A partly filled 5f shell has several states in r²SCAN, and a calculation can end in one that is up to 0.1 eV per atom above the lowest, with another gap and another ranking of the magnetic orders.", "The ground state's moments on neptunium are the spins alone, without the orbital moments that spin–orbit coupling brings. The real moments on neptunium, and their order, may be quite different, or they may vanish.", "The ground state's two gaps alone don't show whether spin–orbit coupling has inverted the bands.", "With spin–orbit coupling a gap in r²SCAN is usually too narrow, unless the bands are inverted, so it needn't be nearer the real one than the gap without.", "r²SCAN can choose the wrong magnetic order, or give one to a crystal that really has none."], "caution": "The crystal's structure or ground state is in some doubt; see the notes after the results.", "structure": {"cell": {"a": 8.306}, "sites": [["Np", "12a", 0.375, 0, 0.25], ["P", "16c", 0.0796, 0.0796, 0.0796]], "relaxed_in": "r²SCAN", "starting_structure": "a calculated one from the Alexandria database"}, "values": {"mean_charges_e": {"Np": 1.66, "P": -1.24}, "mean_basin_volumes_Å3": {"Np": 19.1, "P": 21.5}}, "ground_state": {"method": "r²SCAN", "program": "our DFT code", "energy_above_hull_meV_per_atom": 59, "magnetic_order": "ferromagnetic"}, "notes_on_the_results": {"notes": ["The remaining notes are on the crystal's structure and ground state.", "In r²SCAN, a gap as narrow as this crystal's is often half the real one, or less."]}, "run_times": {"this_property": ["Our DFT code, r²SCAN single point with Bader charges (14 atoms, 8×8×8 k-mesh, spin-polarised): 56 s on 16 vCPUs (AMD EPYC)."]}}